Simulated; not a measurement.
{"formula": "Ti3Te4", "space_group": "P6_3/m", "property": "plasma frequency and Fermi velocity", "method": {"name": "r²SCAN+rVV10", "program": "The DFT code and BoltzTraP2 26.3.1", "known_error": "In our tests on 28 metals, its plasma frequencies missed the measured ones by 13% in the median and were mostly too high, most of all in the magnets Fe and FeSn, at 1.7 and 2.6 times the measured."}, "notes": ["BoltzTraP2 interpolated the bands from 431 irreducible k-points. The sums over the Fermi surface are at 300 K, without spin–orbit coupling. The plasma frequency is Drude's, unscreened. All electrons are taken to have one mean free path λ, which isn't calculated. Correlations that make electrons heavier are left out.", "These are the figures of the magnetic order that is given, and can change much with that order."], "caution": "The crystal's structure or ground state is in some doubt; see the notes after the results.", "structure": {"cell": {"a": 10.523, "c": 3.869}, "sites": [["Ti", "6h", 0.4909, 0.1227, 0.25], ["Te", "2c", "1/3", "2/3", 0.25], ["Te", "6h", 0.3419, 0.2915, 0.25]], "relaxed_in": "r²SCAN+rVV10", "starting_structure": "a guess, made by putting other elements into another crystal's structure, and relaxing or resizing it with learned potentials"}, "values": {"plasma_frequency_eV": 1.38, "rms_fermi_velocity_1e5_m_per_s": 2.21, "resistivity_times_mean_free_path_1e-16_ohm_m2": 65.2, "lowest_plasma_frequency_eV": 0.99, "highest_plasma_frequency_eV": 1.94, "resistivity_times_mean_free_path_along_best_axis_1e-16_ohm_m2": 34.2, "resistivity_times_mean_free_path_along_worst_axis_1e-16_ohm_m2": 119, "spin_polarisation_of_current_percent": -7}, "ground_state": {"method": "r²SCAN+rVV10", "program": "dft", "energy_above_hull_meV_per_atom": 12, "magnetic_order": "ferrimagnetic", "kind_of_order_is_decided_in_this_method": false}, "notes_on_the_results": {"notes": ["The plasma frequency is 0.99 eV in the ab plane and 1.94 along c, with a root mean square of 1.38.", "The resistivity times λ is 119 × 10⁻¹⁶ Ω m² in the ab plane and 34.2 along c, with a harmonic mean of 65.2.", "The mean plasma frequency is 0.94 eV for the majority spin and 1.01 eV for the minority spin, which add in squares. In these sums the two spins have 0.14 and 0.25 states per eV and atom, with root-mean-square velocities of 2.51 and 2.02 × 10⁵ m/s. With one relaxation time, the current's spin polarisation is 7%, in favour of the minority spin.", "The remaining notes are on the crystal's structure and ground state.", "The crystal lies 12 meV per atom above another structure of this formula, one from the Materials Project in space group C2/m.", "The magnetic order is undecided, since the lowest states are too close to rank with confidence. Only some starts reach its moments, and DFT often gives such a metal moments that the real one lacks, so this one's may not be real.", "In its magnetic order, a distortion strains the crystal by up to 0.5% and shifts atoms by up to 0.02 Å, which is averaged out in the structure that is given."]}, "run_times": {"this_property": ["r²SCAN+rVV10 single point with band energies, 5 runs (14 atoms, 468 k-points, spin-polarised): from 93 s (bands at 64 k-points) to 2.0 min (bands at 431 k-points) on 16 vCPUs (AMD EPYC), summing to 8.5 min.", "BoltzTraP2, band interpolation and Boltzmann transport, 3 runs (14 atoms, 15 bands): from 4 s (64 irreducible k-points) to 5 s (431 irreducible k-points) on 4 vCPUs (AMD EPYC), summing to 13 s.", "Together these used 2.3 vCPU-hours."]}}